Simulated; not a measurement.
{"formula": "C12H10N4O3", "space_group": "P-1", "property": "relaxed structure and formation energy", "method": {"name": "r²SCAN+rVV10", "program": "dft", "known_error": "On molecular and organic crystals with hydrogen in our tests, none with a Hubbard U, it put 14 formation energies 0.1 eV per atom below their measured enthalpies, and made volumes 5% too small, on average. Its competing phases and elements may have used any of our builds. Put on one zero, their energies agreed within 0.13 meV per atom in nine of ten, but about one magnetic run in fifty ended in another state."}, "notes": ["The hull is built from a list of measured and predicted phases of these elements, in the same method. Most of those were relaxed by a learned potential and then loosely by DFT, which in a few left the potential's cell as it was.", "The formation energy leaves out zero-point energy, which matters with so much hydrogen, and in our tests those of compounds rich in N–H bonds lay 0.06 to 0.19 eV per atom below their measured enthalpies.", "The cohesive energy is relative to free atoms, and not to free molecules.", "An organic compound can lie far above the hull and still keep, since its bonds change only over high barriers.", "The groups are judged by their atoms' distances, and leave out bonds to metals.", "A label such as C1 counts that element's sites, in the structure's order.", "The formation energy is relative to graphite, H₂ molecules, O₂ molecules and N₂ molecules.", "Our list of phases has no other structure of this formula, so none was compared."], "caution": "Some of these results are doubtful; see the notes after them.", "values": {"formation_energy_eV_per_atom": -0.129, "energy_above_hull_meV_per_atom": 306, "cohesive_energy_eV_per_atom": 5.08, "band_gap_eV": 1.99, "gap_is_direct": false, "least_direct_gap_eV": 2.1, "density_g_per_cm3": 1.58, "volume_Å3_per_atom": 9.33, "magnetic_order": "none", "covalent_groups_of_non_metals_per_formula_unit": {"C12H10N4O3": 1}, "dimensions_of_bonding": 0, "is_polar": false, "nearest_neighbours_Å": {"H–N": 1.03, "C–H": 1.08, "O–N": 1.23, "C–O": 1.24, "C–N": 1.33}, "neighbours": {"C1": "1 O at 1.24 Å and 2 N at 1.37 Å", "C2, C4, C7, C8, C9, C10 and C11": "1 H at 1.08 to 1.09 Å and 2 C at 1.38 to 1.40 Å (C–C–C 118 to 121°)", "C3": "2 N at 1.33 and 1.38 Å and 1 C at 1.40 Å", "C5 and C6": "1 N at 1.38 to 1.44 Å and 2 C at 1.40 to 1.42 Å", "C12": "1 H at 1.09 Å, 1 N at 1.34 Å and 1 C at 1.38 Å (N–C–C 123°)", "H1": "1 N at 1.03 Å, facing 1 O at 1.77 Å (N–H···O 176°)", "H2, H3, H4, H5, H6, H7, H9 and H10": "1 C at 1.08 to 1.09 Å", "H8": "1 N at 1.03 Å, facing 1 N at 1.80 Å (N–H···N 137°)", "O1": "1 C at 1.24 Å", "O2 and O3": "1 N at 1.23 Å", "N1 and N2": "1 H at 1.03 Å and 2 C at 1.37 to 1.38 Å (C–N–C 125 to 131°)", "N3": "2 O at 1.23 Å (123° apart) and 1 C at 1.44 Å", "N4": "2 C at 1.33 and 1.34 Å (119° apart)"}, "lowest_mixture_of_other_formulas": [{"formula": "NH4CH2O2N", "space_group": "Ibam", "share_of_atoms": 0.569, "formation_energy_eV_per_atom": -0.731, "structure_is_from": "the Materials Project"}, {"formula": "C", "share_of_atoms": 0.345}, {"formula": "C3H6N6", "space_group": "P2_1/c", "share_of_atoms": 0.086, "formation_energy_eV_per_atom": -0.23}], "energy_above_that_mixture_meV_per_atom": 306}, "structure": {"cell": {"a": 6.68, "b": 7.893, "c": 11.266, "alpha": 80.47, "beta": 87.14, "gamma": 67.51}, "sites": [["C", "2i", 0.1469, 0.3146, 0.3843], ["C", "2i", 0.1741, 0.0389, 0.6893], ["C", "2i", 0.2062, 0.0668, 0.5647], ["C", "2i", 0.2312, 0.8586, 0.7478], ["C", "2i", 0.2514, 0.2267, 0.1861], ["C", "2i", 0.2552, 0.1002, 0.1096], ["C", "2i", 0.254, 0.1462, 0.9846], ["C", "2i", 0.2591, 0.3965, 0.1295], ["C", "2i", 0.2587, 0.3149, 0.9317], ["C", "2i", 0.2653, 0.4378, 0.0057], ["C", "2i", 0.3165, 0.7114, 0.6825], ["C", "2i", 0.3405, 0.7539, 0.5599], ["H", "2i", 0.0708, 0.3502, 0.556], ["H", "2i", 0.1025, 0.1575, 0.736], ["H", "2i", 0.2089, 0.8322, 0.8442], ["H", "2i", 0.2542, 0.044, 0.9317], ["H", "2i", 0.2575, 0.4972, 0.184], ["H", "2i", 0.257, 0.3498, 0.8346], ["H", "2i", 0.2726, 0.5704, 0.9671], ["H", "2i", 0.2816, 0.0493, 0.351], ["H", "2i", 0.3641, 0.5681, 0.7251], ["H", "2i", 0.4034, 0.6464, 0.5035], ["O", "2i", 0.0648, 0.484, 0.3498], ["O", "2i", 0.2029, 0.8342, 0.0901], ["O", "2i", 0.3449, 0.8417, 0.2568], ["N", "2i", 0.1464, 0.2472, 0.5048], ["N", "2i", 0.2383, 0.1857, 0.3097], ["N", "2i", 0.2668, 0.9145, 0.1554], ["N", "2i", 0.2882, 0.9274, 0.5019]], "relaxed_in": "r²SCAN+rVV10", "before_relaxation": {"source": "a measured one from the Crystallography Open Database", "space_group": "P-1", "cell": {"a": 6.907, "b": 7.942, "c": 11.37, "alpha": 81.16, "beta": 87.98, "gamma": 67.14}, "sites": [["C", "2i", 0.1476, 0.3157, 0.3834], ["C", "2i", 0.1723, 0.0362, 0.6829], ["C", "2i", 0.2067, 0.0652, 0.5609], ["C", "2i", 0.228, 0.8575, 0.7396], ["C", "2i", 0.2518, 0.2321, 0.1858], ["C", "2i", 0.2567, 0.1068, 0.1093], ["C", "2i", 0.2568, 0.1522, 0.9859], ["C", "2i", 0.2581, 0.4008, 0.1322], ["C", "2i", 0.2603, 0.3199, 0.9354], ["C", "2i", 0.2635, 0.4423, 0.0098], ["C", "2i", 0.317, 0.7113, 0.6748], ["C", "2i", 0.3437, 0.7544, 0.5549], ["H", "2i", 0.0769, 0.344, 0.5478], ["H", "2i", 0.1119, 0.1376, 0.7256], ["H", "2i", 0.2061, 0.8337, 0.8224], ["H", "2i", 0.2544, 0.0669, 0.9365], ["H", "2i", 0.2588, 0.488, 0.1807], ["H", "2i", 0.2605, 0.3513, 0.8513], ["H", "2i", 0.2694, 0.5571, 0.9757], ["H", "2i", 0.2738, 0.0721, 0.3429], ["H", "2i", 0.3576, 0.5865, 0.7119], ["H", "2i", 0.4025, 0.6557, 0.51], ["O", "2i", 0.0655, 0.4836, 0.3509], ["O", "2i", 0.1961, 0.8456, 0.0903], ["O", "2i", 0.3545, 0.8431, 0.2519], ["N", "2i", 0.1464, 0.2465, 0.5029], ["N", "2i", 0.2405, 0.188, 0.3098], ["N", "2i", 0.2679, 0.9206, 0.1539], ["N", "2i", 0.2918, 0.9274, 0.4979]]}}, "measured": ["Measured at 119 K: a = 6.907 Å, b = 7.942 Å, c = 11.370 Å, α = 81.16°, β = 87.98° and γ = 67.14° (Chem.Commun., 2014; COD 7115598). The relaxed volume is 4.7% smaller. In the measured cell, the relaxed fractional coordinates put every atom but H within 0.10 Å of its measured place, and every H within 0.25 Å. A measured place of H is often rough, above all where it was found with X-rays, which hardly see H and put it too near the atom that it is bonded to."], "notes_on_the_results": {"notes": ["DFT reaches this structure both by itself and after a learned potential has taken the relaxation's first steps. No distortion of lower symmetry was looked for, except any that an order of spins or orbitals brings, so the crystal may be unstable against one.", "The strongest bonds, judged by their lengths, form separate C₁₂H₁₀O₃N₄ groups, and the shortest contact between those is H–O at 1.77 Å. Between atoms other than H it is O–N at 2.79 Å.", "No moments survive from a start with parallel spins.", "The band gap is indirect, from the zone-boundary point k = (0, 0, 0.5) to the zone-boundary point k = (0.5, 0.5, 0). The least direct gap lies at a point near k = (0.33, 0.5, −0.13). Here k is in the reciprocal axes of the conventional cell.", "In our tests on crystals of molecules, so narrow a gap in r²SCAN+rVV10 was typically 25 to 40% narrower than HSE06's, which may itself be too narrow."]}, "run_times": {"relaxation_and_ground_state": ["The learned potential PET-MAD, first guess at the structure, which DFT may not use (58 atoms): 29 s on 4 vCPUs (Intel Xeon).", "r²SCAN+rVV10 single point, 2 runs (58 atoms, 18 k-points, spin-polarised): 13 to 14 s each on 16 vCPUs.", "r²SCAN+rVV10 relaxation, 4 runs (58 atoms): from 10 s (18 k-points, 2 steps) to 35 s (18 k-points, 16 steps) on 16 vCPUs (AMD EPYC), summing to 95 s.", "r²SCAN+rVV10 single point with band energies, 3 runs (58 atoms, 18 k-points): from 7 s (bands at 15 k-points) to 29 s (bands at 94 k-points) on 16 vCPUs (AMD EPYC), summing to 45 s.", "Together these used 46 vCPU-minutes."]}}